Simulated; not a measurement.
{"formula": "Na2Ni(SeO3)2", "space_group": "P-3", "property": "Bader charges", "method": {"name": "r²SCAN+U (U = 2.4 eV on Ni), with Bader's analysis of the density", "program": "our DFT code", "known_error": "In our tests on over 100 crystals, our DFT code's and VASP's mean charges of an element differed by 0.01 e in the median, and by about 0.3 e at most, in perchlorates, where our DFT code's match a calculation with all the electrons."}, "notes": ["A Bader charge is not an oxidation state: in a salt it's usually smaller, and in an alloy it also counts how the atoms share the space.", "Our own script averages the atoms' charges, and gives any maximum of the density on a bond between two like atoms of a non-metal or metalloid to those atoms.", "The remaining notes are on the crystal's structure and ground state.", "In our tests on oxides of divalent Mn or Ni, the gap in r²SCAN with a U was mostly too narrow, by up to 1.8 eV.", "r²SCAN+U can choose the wrong magnetic order, or give one to a crystal that really has none."], "structure": {"cell": {"a": 5.399, "c": 5.822}, "sites": [["Na", "2d", "1/3", "2/3", 0.4052], ["Ni", "1a", 0, 0, 0], ["Se", "2d", "1/3", "2/3", 0.9101], ["O", "6g", 0.1057, 0.3515, 0.7763]], "relaxed_in": "r²SCAN+U (U = 2.4 eV on Ni)", "starting_structure": "a calculated one from the Alexandria database"}, "values": {"mean_charges_e": {"Na": 0.9, "Ni": 1.37, "Se": 1.96, "O": -1.18}, "mean_basin_volumes_Å3": {"Na": 9.2, "Ni": 9.3, "Se": 12.6, "O": 15.6}}, "ground_state": {"method": "r²SCAN+U", "program": "our DFT code", "energy_above_hull_meV_per_atom": 59, "magnetic_order": "antiferromagnetic"}, "run_times": {"this_property": ["Our DFT code, r²SCAN+U single point with Bader charges (22 atoms, 162 k-points, spin-polarised): 45 s on 16 vCPUs (Intel Xeon)."]}}